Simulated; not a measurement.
{"subject": "Diffusion of one Cu adatom at an A step (with a square microfacet), with Sn in every second site of its edge, of Cu(111)", "series": ["Cu adatoms at an A step (with a square microfacet) of Cu(111), with a solute in its edge, in which the solute changes"], "substrate": "The cell has Cu₇₈Sn₂ and one adatom, in 10.07 × 10.38 Å at 90°, and is 23.7 Å high. It was cut from the fcc crystal (a = 3.561 Å in r²SCAN+rVV10), with close-packed rows along x, and its lowest 40 atoms are held. The slab is the vicinal (3 2 2) face, whose straight steps have no kinks and lie only four or five rows apart. The added element's arrangement is a chosen model, and wasn't compared with others, such as mixed, clustered or misfitted ones. The clean slab was relaxed in each semilocal method, also from one random shake, which found nothing lower by over 0.02 eV. No other reconstruction was tried, whatever the real face does.", "method": {"r²SCAN+rVV10": "Plane-wave PAW in the DFT code, with a cutoff of 450 eV (the middle of a smooth one), 3 × 3 k-points centred on Γ, Gaussian smearing of 0.15 eV extrapolated to zero, and a dipole correction. Sites and saddles were run without spin, unless a test of each found a lower magnetic state. Each site and saddle is converged to 0.03 eV/Å on DFT's own forces, and each saddle's DFT curvature along its path is negative or nearly zero, unless a doubt says otherwise. Forces had an SCF tolerance of 1e-6 eV an atom, which is looser than the default. Each energy had the default, and the program's search for lower electronic states.", "PBEsol": "Converged in the same way at its own lattice constant (+0.1%), with a cutoff of 420 eV. Its points began at r²SCAN+rVV10's, and it had no search of its own for other sites or paths.", "RPBE": "Converged in the same way at its own lattice constant (+3.2%), with a cutoff of 420 eV. Its points began at r²SCAN+rVV10's, and it had no search of its own for other sites or paths.", "search": "The learned potential PET-MAD-S v1.6.0, corrected to this case's 36 r²SCAN+rVV10 points, proposed the structures. From 25 unlike places it found 8 sites and traced 9 paths between sites, and 4 exchanges with one surface atom, of which DFT followed the lowest if it came within about 0.6 eV of the hops. Every energy here is DFT's, but which sites a saddle joins, and the stability of each point in other directions, rest on that corrected potential.", "left_out": "The energies have no zero-point or thermal part, and no spin–orbit coupling. The cell is neutral, and the surface has no defects but those named."}, "known_errors": ["Against 5 measured barriers along steps, r²SCAN+rVV10's median error is 35% (0.27 eV), and against 10 measured Ehrlich–Schwoebel barriers it is 0.15 eV (120% of their mean size), with 0.68 eV the worst. PBEsol's are 39% and 136%, and RPBE's 30% and 98%. Always guessing the median measured value would err by 18% and 0.05 eV (44%), so both miss our marks. It was noticed afterwards that one measured descent probably counts from a trap at the step's brink. Counted so, r²SCAN+rVV10's median error falls to 0.10 eV (85%), which still misses. Real steps have kinks, at which descent can be easier. On flat faces, mostly of metals, r²SCAN+rVV10's barriers have a median error of 26% against 87 measurements, which misses our mark of 20%.", "Against 26 measured adsorption energies of metal atoms, nearly all on metals, r²SCAN+rVV10's median error is 26% (0.53 eV; always guessing the measured median gives 15%), and it binds too strongly in 21. That misses our mark of 10%.", "A harder search from other starts, begun on another potential, was made for 7 random cases of this sort (1 slower one had not ended, and may do worse). It changed none of 27 barriers by over 0.03 eV, and 1 more had a value in only one of the searches. Rearranged structures are only met by chance, and it met one over 0.1 eV below the usual search's lowest in none of those cases.", "In 4 random cases at steps, one more layer with a finer k-mesh and more vacuum changed barriers by a mean of 0.02 eV (4% of their mean size) and at most 0.05 eV, and adsorption energies by a mean of 0.01 eV (1% or less of their mean size) and at most 0.01 eV. It changed one case's Ehrlich–Schwoebel barriers by more, from +0.09 to -0.06 eV by a hop, and from -0.07 to -0.16 by exchange. Wider terraces weren't tried. "], "meanings": "An adsorption energy is from the clean slab and the free atom, and is negative where the atom binds. The terrace's hop runs along the step, between the first and second rows behind the edge's own. A barrier for descending counts from the lowest site at the brink, or from the terrace's if the brink has none. An Ehrlich–Schwoebel barrier is the descent's saddle less that of the terrace's hop. In an exchange the adatom takes the place of an atom of the edge, and pushes it out to the step's foot. Exchange on the terrace and along the foot isn't covered, though on some (100) faces it is the terrace's easier move.", "doubts": ["Some of these results are doubtful; see the notes after them."], "energies_eV": {"barrier for hopping on the terrace": {"r²SCAN+rVV10": 0.075, "PBEsol": 0.069, "RPBE": 0.061}, "barrier for hopping along the step's foot": {"r²SCAN+rVV10": 0.264, "PBEsol": 0.277, "RPBE": 0.232}, "barrier for descending by a hop": {"r²SCAN+rVV10": 0.632, "PBEsol": 0.625, "RPBE": 0.459}, "Ehrlich–Schwoebel barrier, by a hop": {"r²SCAN+rVV10": 0.64, "PBEsol": 0.595, "RPBE": 0.445}, "barrier for descending by exchange": {"r²SCAN+rVV10": 0.165, "PBEsol": 0.186, "RPBE": 0.196}, "Ehrlich–Schwoebel barrier, by exchange": {"r²SCAN+rVV10": 0.174, "PBEsol": 0.156, "RPBE": 0.181}, "energy at the step's foot, from the terrace": {"r²SCAN+rVV10": -0.663, "PBEsol": -0.671, "RPBE": -0.498}, "adsorption energy at the step's foot": {"r²SCAN+rVV10": -3.792, "PBEsol": -3.73, "RPBE": -2.765}, "adsorption energy in the rearranged structure": {"r²SCAN+rVV10": -3.922}}, "agreement_between_methods": ["The barrier for hopping along the step's foot spans 0.045 eV among these 3 methods, or 17% of their mean size.", "The adsorption energy at the step's foot spans 1.027 eV among these 3 methods, or 30% of their mean size.", "Of descent by a hop and descent by exchange, descent by exchange is lower in r²SCAN+rVV10, PBEsol and RPBE.", "They agree on the sign of each energy that more than one of them gives."], "rates_per_second": {"about": "At 25, 100, 250 and 400 °C, for crossing one copy of that saddle from the site that its barrier counts from, by transition-state theory with no tunnelling or recrossing. Every method takes r²SCAN+rVV10's prefactors, which treat the adatom alone, on a held slab, as a quantum harmonic oscillator. The prefactors haven't been checked against measurements, and an error of 0.1 eV in a barrier changes a rate 49-fold at 25 °C and 5.6-fold at 400 °C.", "hopping on the terrace": {"prefactor": "3.3e12, 3.3e12, 3.2e12, 3.2e12 (assumed to be that for hopping along the step's foot, so these rates may be tenfold off or more)", "note": "The barrier is under 3 kT from 25 °C in r²SCAN+rVV10, PBEsol and RPBE. The motion is then no longer by separate hops, and the rate is only a scale.", "r²SCAN+rVV10": "1.8e11, 3.2e11, 6.2e11, 8.9e11", "PBEsol": "2.2e11, 3.8e11, 7.0e11, 9.9e11", "RPBE": "3.0e11, 4.9e11, 8.4e11, 1.1e12", "fastest_over_slowest": "1.7, 1.5, 1.4, 1.3"}, "hopping along the step's foot": {"prefactor": "3.3e12, 3.3e12, 3.2e12, 3.2e12 (from vibrations of 3.2, 4.5 and 5.1 THz at the site, and 4.3 and 5.3 THz across the saddle)", "r²SCAN+rVV10": "1.1e8, 8.9e8, 9.3e9, 3.4e10", "PBEsol": "6.8e7, 5.9e8, 7.0e9, 2.7e10", "RPBE": "3.9e8, 2.4e9, 1.9e10, 5.9e10", "fastest_over_slowest": "5.8, 4.1, 2.7, 2.2"}, "descending by a hop": {"prefactor": "2.8e12, 2.8e12, 2.8e12, 2.8e12 (from vibrations of 2.5, 3.0 and 5.7 THz at the site, and 2.7 and 5.6 THz across the saddle)", "r²SCAN+rVV10": "5.8e1, 8.1e3, 2.3e6, 5.2e7", "PBEsol": "7.6e1, 1.0e4, 2.7e6, 5.8e7", "RPBE": "4.9e4, 1.8e6, 1.1e8, 1.0e9", "fastest_over_slowest": "8.4e2, 2.2e2, 46, 20"}, "descending by exchange": {"prefactor": "3.3e12, 3.3e12, 3.2e12, 3.2e12 (assumed to be that for hopping along the step's foot, so these rates may be tenfold off or more)", "note": "The barrier is under 3 kT from 400 °C in r²SCAN+rVV10. The motion is then no longer by separate hops, and the rate is only a scale.", "r²SCAN+rVV10": "5.3e9, 1.9e10, 8.4e10, 1.9e11", "PBEsol": "2.3e9, 1.0e10, 5.2e10, 1.3e11", "RPBE": "1.6e9, 7.3e9, 4.2e10, 1.1e11", "fastest_over_slowest": "3.3, 2.6, 2, 1.7"}}, "sites_and_saddles_in_r²SCAN+rVV10": {"terrace site": {"nearest_neighbours_A": "2 Cu at 2.33, 1 Cu at 2.38", "distance_beyond_the_edge's_row_A": -3.71, "height_over_the_edge's_row_A": 1.83, "most_displaced_atom_of_the_slab": "Cu, by 0.05 Å", "adatom's_Bader_charge_e": 0.05, "adatom's_Hirshfeld_moment_muB": 0.0, "change_in_the_work_function_eV": -0.3, "atoms_around_the_adatom_A": "Cu 0.00 0.00 0.00; Cu 1.30 0.23 -1.92; Cu -1.29 0.23 -1.93; Cu 0.01 -1.89 -1.45; Cu 0.01 2.32 -2.26; Cu -2.50 -1.87 -1.44; Cu 2.52 -1.87 -1.45; Cu 0.01 0.51 -4.05; Cu -2.52 2.34 -2.31; Cu 2.53 2.34 -2.31; Cu 1.26 -1.64 -3.60; Cu -1.25 -1.64 -3.61"}, "saddle on the terrace": {"energy_over_the_terrace_site_eV": 0.075, "nearest_neighbours_A": "1 Cu at 2.29, 1 Cu at 2.30, 1 Cu at 2.62", "distance_beyond_the_edge's_row_A": -3.2, "height_over_the_edge's_row_A": 1.82, "most_displaced_atom_of_the_slab": "Cu, by 0.13 Å", "adatom's_Bader_charge_e": 0.05, "adatom's_Hirshfeld_moment_muB": 0.0, "change_in_the_work_function_eV": -0.31, "adatom's_rough_share_of_the_motion_along_the_path": 0.96, "atoms_around_the_adatom_A": "Cu 0.00 0.00 0.00; Cu -0.56 0.77 -2.08; Cu 0.77 -1.46 -1.60; Cu -1.73 -1.32 -1.46; Cu 1.94 0.71 -1.90; Cu -3.06 0.74 -1.98; Cu -0.51 -3.52 -1.13; Cu 0.72 2.84 -2.40; Cu 3.27 -1.38 -1.56; Cu -0.53 -1.14 -3.72; Cu -1.81 2.86 -2.41"}, "site at the brink": {"energy_over_the_terrace_site_eV": 0.083, "nearest_neighbours_A": "1 Cu at 2.33, 1 Cu at 2.36, 1 Cu at 2.37", "distance_beyond_the_edge's_row_A": -1.27, "height_over_the_edge's_row_A": 1.77, "most_displaced_atom_of_the_slab": "Cu, by 0.16 Å", "adatom's_Bader_charge_e": 0.06, "adatom's_Hirshfeld_moment_muB": 0.0, "change_in_the_work_function_eV": -0.34, "atoms_around_the_adatom_A": "Cu 0.00 0.00 0.00; Cu 0.03 -1.75 -1.53; Cu -1.25 0.54 -1.92; Cu 1.29 0.54 -1.91; Sn -2.49 -1.69 -1.04; Sn 2.54 -1.70 -1.05; Cu 0.02 2.62 -2.30; Cu -1.24 -1.39 -3.61; Cu 1.29 -1.39 -3.61; Cu 0.02 0.76 -4.05"}, "saddle of the descent by a hop": {"energy_over_the_terrace_site_eV": 0.715, "nearest_neighbours_A": "1 Cu at 2.26, 1 Sn at 2.55", "distance_beyond_the_edge's_row_A": 0.78, "height_over_the_edge's_row_A": 1.92, "most_displaced_atom_of_the_slab": "Cu, by 0.11 Å", "adatom's_Bader_charge_e": 0.05, "adatom's_Hirshfeld_moment_muB": 0.0, "change_in_the_work_function_eV": -0.44, "adatom's_rough_share_of_the_motion_along_the_path": 0.97, "atoms_around_the_adatom_A": "Cu 0.00 0.00 0.00; Cu -0.60 0.39 -2.14; Sn 1.97 0.22 -1.60; Sn -3.06 0.25 -1.58; Cu 0.69 2.51 -2.45; Cu -1.84 2.52 -2.45; Cu -0.57 -1.55 -3.68"}, "saddle of the descent by exchange": {"energy_over_the_terrace_site_eV": 0.249, "nearest_neighbours_A": "1 Cu at 2.32, 2 Cu at 2.38, 1 Sn at 2.69, 1 Sn at 2.71", "distance_beyond_the_edge's_row_A": -0.7, "height_over_the_edge's_row_A": 1.28, "most_displaced_atom_of_the_slab": "Cu, by 1.22 Å, with its neighbours 1 Cu at 2.24, 1 Cu at 2.32, 1 Sn at 2.64, 1 Sn at 2.73 Å", "adatom's_Bader_charge_e": -0.01, "adatom's_Hirshfeld_moment_muB": 0.0, "change_in_the_work_function_eV": -0.13, "adatom's_rough_share_of_the_motion_along_the_path": 0.26, "atoms_around_the_adatom_A": "Cu 0.00 0.00 0.00; Cu -0.08 -2.13 -0.91; Cu -1.27 1.27 -1.56; Cu 1.27 1.27 -1.56; Sn 2.40 -1.02 -0.67; Sn -2.45 -0.98 -0.64; Cu -1.22 -0.73 -3.18; Cu 1.25 -0.73 -3.20; Cu 0.01 3.32 -1.95; Cu 0.01 1.42 -3.67"}, "site at the step's foot": {"energy_over_the_terrace_site_eV": -0.663, "nearest_neighbours_A": "1 Cu at 2.37, 1 Cu at 2.42, 1 Cu at 2.43, 1 Cu at 2.49, 1 Sn at 2.59", "distance_beyond_the_edge's_row_A": 2.26, "height_over_the_edge's_row_A": -0.11, "most_displaced_atom_of_the_slab": "Sn, by 0.14 Å", "adatom's_Bader_charge_e": 0.01, "adatom's_Hirshfeld_moment_muB": 0.0, "change_in_the_work_function_eV": -0.1, "atoms_around_the_adatom_A": "Cu 0.00 0.00 0.00; Cu 1.20 0.31 -2.02; Cu -0.10 -1.83 -1.58; Cu -1.39 0.30 -1.97; Cu 1.14 2.19 -0.31; Sn -1.40 2.17 0.17; Cu 2.40 -1.81 -1.55; Cu -0.11 2.46 -2.45; Cu -2.62 -1.81 -1.57; Cu 1.15 -1.50 -3.74; Cu 3.69 0.30 -1.96"}, "saddle along the step's foot": {"energy_over_the_terrace_site_eV": -0.399, "nearest_neighbours_A": "1 Cu at 2.32, 1 Cu at 2.38, 1 Cu at 2.56, 1 Sn at 2.60", "distance_beyond_the_edge's_row_A": 2.74, "height_over_the_edge's_row_A": -0.14, "most_displaced_atom_of_the_slab": "Cu, by 0.13 Å", "adatom's_Bader_charge_e": 0.03, "adatom's_Hirshfeld_moment_muB": 0.0, "change_in_the_work_function_eV": -0.12, "adatom's_rough_share_of_the_motion_along_the_path": 0.91, "atoms_around_the_adatom_A": "Cu 0.00 0.00 0.00; Cu -0.32 0.80 -2.15; Cu 0.98 -1.38 -1.67; Cu -1.53 -1.32 -1.59; Sn -0.32 2.58 0.06; Cu 2.20 0.77 -2.00; Cu 2.21 2.70 -0.39; Cu -2.83 0.79 -2.03; Cu -0.29 -3.46 -1.22; Cu -2.83 2.71 -0.41; Cu -0.30 -1.03 -3.82; Cu 0.95 2.93 -2.52; Cu 3.48 -1.35 -1.65; Cu -1.56 2.93 -2.52"}, "rearranged structure": {"energy_over_the_terrace_site_eV": -0.793, "nearest_neighbours_A": "1 Cu at 2.45, 1 Cu at 2.46, 2 Cu at 2.47, 2 Cu at 2.48, 1 Cu at 2.53, 1 Sn at 2.64", "distance_beyond_the_edge's_row_A": 0.01, "height_over_the_edge's_row_A": -0.02, "most_displaced_atom_of_the_slab": "Sn, by 2.46 Å, with its neighbours 1 Cu at 2.60, 1 Cu at 2.64, 1 Cu at 2.65, 1 Cu at 2.67, 1 Cu at 2.71 Å", "adatom's_Bader_charge_e": -0.09, "adatom's_Hirshfeld_moment_muB": 0.0, "change_in_the_work_function_eV": -0.02, "atoms_around_the_adatom_A": "Cu 0.00 0.00 0.00; Cu -2.45 -0.01 0.00; Cu -1.26 0.23 -2.10; Cu 1.27 0.22 -2.10; Cu -1.24 2.10 -0.40; Cu 2.48 -0.02 0.04; Cu 1.26 2.10 -0.39; Cu -0.05 -1.91 -1.66; Sn 1.18 -2.26 0.67; Cu 0.01 2.38 -2.53; Cu -2.52 -1.92 -1.61; Cu 2.56 -1.93 -1.64"}}, "clean_surface": {"work_function_eV": {"r²SCAN+rVV10": 4.78, "PBEsol": 4.74, "RPBE": 4.46}}, "free_atom": {"moment_muB": {"r²SCAN+rVV10": 1.0, "PBEsol": 1.0, "RPBE": 1.0}}, "notes_on_the_results": {"doubts": ["The search met a structure in which the atom has gone beneath the surface, or displaced or reacted with its atoms, and which is 0.13 eV lower in r²SCAN+rVV10. So any barriers are those of a metastable adatom, and the barrier to that structure, which wasn't calculated, may be lower."]}, "run_times": ["r²SCAN+rVV10 relaxation of a bulk metal in the DFT code (1 atoms): 8 s on 8 vCPUs (AMD EPYC).", "r²SCAN+rVV10 relaxation of a clean slab (80 atoms): 456 s on 16 vCPUs (AMD EPYC).", "search for sites and paths on the learned potential PET-MAD-S v1.6.0 (81 atoms): 619 s on 8 vCPUs (AMD EPYC).", "r²SCAN+rVV10 single points that steer the search in the DFT code, 6 runs (81 atoms): 57 to 163 s each on 16 vCPUs (AMD EPYC).", "search for sites and paths on the learned potential PET-MAD-S v1.6.0, corrected to the DFT points so far, 5 runs (81 atoms): 416 to 537 s each on 8 vCPUs (AMD EPYC, Intel Xeon).", "r²SCAN+rVV10 points that settle a minimum, and its search for lower states, in the DFT code, 5 runs (81 atoms): 536 to 664 s each on 16 vCPUs (AMD EPYC).", "r²SCAN+rVV10 points that settle a saddle, and its search for lower states, in the DFT code, 6 runs (81 atoms): 604 to 910 s each on 16 vCPUs (AMD EPYC).", "r²SCAN+rVV10 single point of a clean slab, with the search for lower states, in the DFT code (80 atoms): 430 s on 16 vCPUs (AMD EPYC).", "r²SCAN+rVV10 states of a free atom in the DFT code (1 atoms): 31 s on 8 vCPUs (AMD EPYC).", "r²SCAN+rVV10 single points for the adatom's vibrations in the DFT code, 6 runs (81 atoms): 215 to 301 s each on 16 vCPUs (AMD EPYC).", "PBEsol relaxation of a bulk metal in the DFT code (1 atoms): 7 s on 8 vCPUs (AMD EPYC).", "PBEsol relaxation of a clean slab, 2 runs (80 atoms): 57 to 343 s each on 16 vCPUs (AMD EPYC).", "PBEsol single point of a clean slab, with the search for lower states, in the DFT code (80 atoms): 383 s on 16 vCPUs (AMD EPYC).", "PBEsol states of a free atom in the DFT code (1 atoms): 11 s on 8 vCPUs (AMD EPYC).", "PBEsol points that settle a minimum, and its search for lower states, in the DFT code, 3 runs (81 atoms): 306 to 442 s each on 16 vCPUs (AMD EPYC).", "PBEsol points that settle a saddle, and its search for lower states, in the DFT code, 6 runs (81 atoms): 322 to 415 s each on 16 vCPUs (AMD EPYC).", "RPBE relaxation of a bulk metal in the DFT code (1 atoms): 6 s on 8 vCPUs (AMD EPYC).", "RPBE relaxation of a clean slab, 2 runs (80 atoms): 44 to 380 s each on 16 vCPUs (AMD EPYC).", "RPBE single point of a clean slab, with the search for lower states, in the DFT code (80 atoms): 394 s on 16 vCPUs (AMD EPYC).", "RPBE states of a free atom in the DFT code (1 atoms): 11 s on 8 vCPUs (AMD EPYC).", "RPBE points that settle a minimum, and its search for lower states, in the DFT code, 3 runs (81 atoms): 375 to 409 s each on 16 vCPUs (AMD EPYC).", "RPBE points that settle a saddle, and its search for lower states, in the DFT code, 6 runs (81 atoms): 400 to 542 s each on 16 vCPUs (AMD EPYC)."]}